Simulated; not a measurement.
{"formula": "C10H2N4O8Pb3", "space_group": "C2/c", "property": "band gap", "method": {"name": "HSE06, without phonons or spin–orbit coupling, but for the values that name the coupling", "program": "dft", "known_error": "In our tests on crystals other than halides to which it gave 4 to 6 eV, HSE06 missed 14 measured band gaps by 0.4 eV on average, nearly always too narrow, and 28 edges of absorption by as much, either way."}, "notes": ["HSE06's band edges were sought on its k-mesh, at points where the ground state's bands lie at or near their edges, and where its own levels pointed to a narrower gap. So a place that symmetry doesn't fix is usually taken from those bands, and is only rough.", "The change that spin–orbit coupling makes to the gap is from HSE06 made self-consistent with it.", "Coordinates of k are in the reciprocal axes of the conventional cell."], "structure": {"cell": {"a": 22.564, "b": 4.704, "c": 14.423, "beta": 114.59}, "sites": [["Pb", "4e", 0, 0.0485, 0.25], ["Pb", "8f", 0.1975, 0.1206, 0.5986], ["C", "8f", 0.0805, 0.4923, 0.1512], ["C", "8f", 0.1094, 0.4582, 0.8138], ["C", "8f", 0.1114, 0.4522, 0.4135], ["C", "8f", 0.1455, 0.2713, 0.7823], ["C", "8f", 0.1953, 0.0523, 0.8346], ["O", "8f", 0.071, 0.2605, 0.4118], ["O", "8f", 0.1537, 0.448, 0.9952], ["O", "8f", 0.203, 0.0517, 0.4179], ["O", "8f", 0.2293, 0.0282, 0.2867], ["N", "8f", 0.0687, 0.3958, 0.2291], ["N", "8f", 0.1266, 0.3083, 0.6796], ["H", "8f", 0.0558, 0.4158, 0.0738]], "relaxed_in": "r²SCAN+rVV10", "starting_structure": "a measured one from the Crystallography Open Database"}, "values": {"band_gap_eV": 4.19, "gap_type": "indirect", "valence_top_at": "near k = (1, 0.33, 0)", "conduction_bottom_at": "zone-boundary point k = (1, 0, 0)", "least_direct_gap_eV": 4.33, "least_direct_gap_at": "zone-boundary point k = (1, 0, 0)", "band_gap_with_spin_orbit_eV": 4.09, "least_direct_gap_with_spin_orbit_eV": 4.23}, "ground_state": {"method": "r²SCAN+rVV10", "program": "dft", "energy_above_hull_meV_per_atom": 138, "band_gap_eV": 3.39, "band_gap_with_spin_orbit_eV": 3.31, "magnetic_order": "none"}, "run_times": {"this_property": ["HSE06 single point with band energies, 2 runs (54 atoms, 12 k-points): 24 s (bands at 1 k-point) and 41 s (bands at 7 k-points) on 32 vCPUs (AMD EPYC).", "HSE06+SOC single point with band energies (54 atoms, 12 k-points, bands at 1 k-point): 2.5 min on 32 vCPUs (AMD EPYC).", "Together these used 1.9 vCPU-hours."]}}